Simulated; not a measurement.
{"property": "capture of carriers at a defect's level", "host": "β-Ga₂O₃", "formula": "Ga2O3", "space_group": "C2/m", "defect": "Zn on a site of Ga next to an interstitial H", "symbol": "Zn_Ga–H_i", "level": "(+1/0)", "lies_on": "site 1 of Ga's 2 kinds (4 O at a mean 1.84 Å in the crystal)", "series": ["Capture at the levels of Zn_Ga–H_i in β-Ga₂O₃", "Capture at the (+1/0) level of Zn_Ga in β-Ga₂O₃, alone and with a neighbouring defect", "Capture at the (+1/0) level of H_i in β-Ga₂O₃, alone and with a neighbouring defect"], "method": "Every value is calculated by DFT, and not measured, in our plane-wave PAW DFT code. Each is under its method's name: the screened hybrid HSE06; DD-r²SCAN, which is r²SCAN with a share of 1/ε∞ = 0.265 of unscreened exact exchange; the middle-range hybrid HISS; or plain r²SCAN, whose gap is too narrow. The cell has 170 sites, on r²SCAN's lattice, with one mean-value k-point and smooth cutoffs centred on 510 eV (HSE06 and HISS) and 540 eV (DD-r²SCAN and r²SCAN). Each charge's start came from a search of many sites, shapes and spins in r²SCAN and HSE06, on an earlier build. HSE06 relaxed those starts. To find two states that a downhill path joins, one charge's structure is then given the other charge and relaxed. Each method relaxed both states at those spins, and followed each along the line through the minima, with closed shells kept unpolarised. Lower electronic states were searched for at both minima's structures, and not at the other points. The points take a looser SCF tolerance than the default, which moved a test's energy by under 0.2 meV. Where the carrier leaves its orbital on the defect, the difference of the two curves is extended as a straight line. Levels have Kumagai and Oba's correction (Phys. Rev. B 89, 195205), and count from that method's own band edges. The ions beyond the cell are added, as a second vibration that a point charge displaces, to the relaxation energies, Huang–Rhys factors, light, barriers and cross-sections. Cross-sections follow Alkauskas, Yan and Van de Walle (Phys. Rev. B 90, 075202), on each method's anharmonic curves. All take HSE06's electron–phonon coupling with the bands within 26 meV of the edge, uncorrected for the cell's charge, and a point charge's Sommerfeld factor at HSE06's harmonic mean mass. That analysis is by our own code. There is no spin–orbit coupling, dispersion term, vibrational entropy or narrowing of the gap by vibrations.", "lab_check": {"result": "This kind missed most of the marks that were set before it was compared with measurements. Only its levels passed. The figures are HSE06's, mostly for Si, Ge and GaN, and no gate oxide or silicon nitride was checked.", "levels": "Passed in HSE06 and DD-r²SCAN, and missed in the other two. 55 of 57 were found, and missed by 0.13 eV on average (10% of the gap), and by up to 0.67. DD-r²SCAN's missed by 0.13, HISS's by 0.18 and r²SCAN's by 0.28. Differences within a host missed by 0.14 eV, which is 90% of their mean size, though those over 0.2 eV had the right sign in 93% of pairs. The only three in oxides (Ga₂O₃ and ZnO) were all about 0.4 eV too shallow (34 to 71% of their depth). HSE06's gaps of GaN and AlN are 8% too narrow, and the other hybrids' 5 to 16% too wide. Oxides' gaps may be further off.", "relaxation_energies": "Missed. 20 were too large by 0.17 eV on average (53% of the measured mean), as an offset and not a factor, and the other hybrids' were larger still. In GaN about 0.07 eV of that comes from how the measured ones are defined. Changes within a host were good to 28%, and those over 0.1 eV had the right sign in 96% of pairs. Ten phonon energies were 37% too low, largely as they leave out the ions beyond the cell.", "light": "Missed. All 16 energies were too low, by 0.45 eV on average (17%; DD-r²SCAN's missed by 12% and HISS's by 11%) and by up to 1.3 in ZnO, though changes over 0.2 eV within a host all had the right sign. Ten widths in GaN were within 11% on average, but their order was unreliable.", "cross_sections": "Missed badly. 30 of 44 got a value. The 16 that release under three times their relaxation energy were off by a median factor of 10, and by up to 10⁵. The other 14 were off by a median factor of about 6,000, and by up to 10¹⁰ or more, nearly all too low, as were all 7 at attractive centres.", "barriers": "Missed. The cross-sections' own had a value for only 11, which missed by 0.02 eV on average, or as much as their size. Of the 16 classical barriers on the curves, 8 were under 0.1 eV, and the rest were 0.12 to 2.3 eV. So a high barrier or a small cross-section here doesn't show that the real capture is slow."}, "known_error": "A random sample, of 69 levels of 25 defects, was repeated in HSE06 in a cell about twice as large, at one k-point. In gaps over 2 eV the levels moved by 0.3% of the gap on average, the relaxation energies by 1.5% of their mean and the barriers by 5% of theirs. In narrower gaps those were 1.3%, 7% and 27%, the last mostly in a few cases. Cross-sections typically moved under twofold, but at worst by over 10⁵ (in Ge). By the later, fuller set of those repeats, about one in nine distances between the minima, and one in seven Huang–Rhys factors, moved by 10% or more. Searching 26 crossings in all coordinates changed their barriers by about 20% of their mean, and lowered 5 by over 0.1 eV. In a small cell, VASP's HSE06 repeated 172 sums of the two relaxation energies to 0.3% of their mean in the wider gaps, and to 0.5% in the narrower. In one more it ended in another electronic state, and was 55% higher. A barrier that rests on an extended curve is rough. Searching 61 defects again, with three times the random moves, found a lower state at 7 of their 183 stable charges (4%).", "definitions": "Q is the mass-weighted distance along the straight line from the higher charge's minimum (x = 0) to the lower's (x = 1). A charge's relaxation energy is its energy at the other's structure above its own minimum. Its phonon energy is from the cell's curvature along Q about that minimum, and its Huang–Rhys factor counts the phonons in its relaxation. A barrier on the curves is the least classical energy at which the two states meet, with the carrier at its band's edge. Tunnelling or a crossing off the line can make a real activation energy far lower, and a repulsive centre's field adds to it. Marcus's is (released − λ)²/4λ, for the mean relaxation energy λ, where the two are within twofold. A capture is inverted if it releases more than the final charge's relaxation energy. Light's energies are vertical ones, between the level and that band's edge. They're given where they lie in the gap and both charges keep the carrier on the defect, and don't show that it glows. A width is at half height, for a Gaussian. It takes one vibration along the line for all those in the cell, and so is narrower than they would give wherever soft and stiff ones both take part. A cross-section is for direct capture by many phonons alone, into one final structure, and is the coefficient over √(3kT/m), with the density-of-states mass. It leaves out capture through excited or hydrogen-like states, other vibrations, Auger capture and light, so a real one can be far larger. The carrier is taken to be in its band, though many oxides trap holes by themselves. A host's atom between the sites, with an empty site beside it, has sometimes just swung aside by about 1 Å, with its bonds whole. A small v is a vacancy.", "notes_with_values_in_HSE06_unless_they_name_another_method": ["In this host HSE06 traps a hole with no defect, about 0.24 eV from its band's edge. So a defect binds one only by as much as its level is deeper than that."], "band_gap_eV": {"HSE06": 4.21, "DD-r²SCAN": 5.54, "HISS": 5.39, "r²SCAN": 3.02}, "level_above_valence_band_eV": {"HSE06": 0.67, "DD-r²SCAN": 1.41, "HISS": 1.21, "r²SCAN": 0.04}, "distance_between_the_minima_u½Å": {"HSE06": 2.43, "DD-r²SCAN": 2.7, "HISS": 2.81, "r²SCAN": 1.73}, "longest_move_of_an_atom_Å": {"HSE06": 0.24, "DD-r²SCAN": 0.19, "HISS": 0.18, "r²SCAN": 0.17}, "part_of_each_relaxation_energy_from_ions_beyond_the_cell_eV": 0.3, "states": [{"charge": 1, "net_spin_μB": 1, "structure_in_HSE06": "One Zn lies on a 4-fold site of Ga, with 4 O at 1.84 to 2.04 Å and 1 H at 2.37 Å. One H lies between the sites, with 1 O at 1.02 Å. Those two atoms are 2.37 Å apart.", "relaxation_is_a_rough_one_from_an_extended_curve_in": "HSE06 and r²SCAN", "relaxation_energy_eV": {"HSE06": 0.99, "DD-r²SCAN": 1.19, "HISS": 1.27, "r²SCAN": 0.71}, "phonon_energy_meV": {"HSE06": 33, "DD-r²SCAN": 32, "HISS": 32, "r²SCAN": 27}, "Huang_Rhys_factor": {"HSE06": 25.0, "DD-r²SCAN": 31.0, "HISS": 34.0, "r²SCAN": 19.0}}, {"charge": 0, "net_spin_μB": 0, "structure_in_HSE06": "One Zn lies on a 4-fold site of Ga, with 4 O at 1.87 to 2.05 Å and 1 H at 2.37 Å. One H lies between the sites, with 1 O at 1.01 Å. Those two atoms are 2.37 Å apart.", "relaxation_energy_eV": {"HSE06": 1.34, "DD-r²SCAN": 1.44, "HISS": 1.5, "r²SCAN": 0.87}, "phonon_energy_meV": {"HSE06": 39, "DD-r²SCAN": 38, "HISS": 38, "r²SCAN": 40}, "Huang_Rhys_factor": {"HSE06": 31.0, "DD-r²SCAN": 34.0, "HISS": 35.0, "r²SCAN": 18.0}}], "electron_capture": {"reaction": "Zn_Ga–H_i(+1) + e⁻ → Zn_Ga–H_i(0)", "centre": "attractive", "energy_released_eV": {"HSE06": 3.54, "DD-r²SCAN": 4.13, "HISS": 4.18, "r²SCAN": 2.99}, "Marcus's_barrier_eV": {"HSE06": 1.21, "DD-r²SCAN": 1.51, "HISS": 1.4, "r²SCAN": 1.53}, "emitted_light_eV": {"HSE06": 2.21, "DD-r²SCAN": 2.69, "HISS": 2.67, "r²SCAN": 2.12}, "its_width_at_0_K_eV": {"HSE06": 0.62, "DD-r²SCAN": 0.6, "HISS": 0.61, "r²SCAN": 0.57}, "absorbed_light_that_frees_the_carrier_eV": {"DD-r²SCAN": 5.31}, "doubts_on_the_cross_section": "The coupling along the line is very weak, as it is where symmetry forbids it, so other vibrations, or a band just past the edge, may carry the capture. An attractive centre often captures much faster through its hydrogen-like states.", "direct_multiphonon_cross_section_at_300_K_cm²": {"HSE06": "under 1e-24", "DD-r²SCAN": "under 1e-24", "HISS": "under 1e-24", "r²SCAN": "under 1e-24"}, "in_HSE06": {"coupling_eV_per_u½Å": 0.0003, "coupling_taken_at": "Zn_Ga–H_i(+1)", "Sommerfeld_factor_at_300_K": 7.7}}, "hole_capture": {"reaction": "Zn_Ga–H_i(0) + h⁺ → Zn_Ga–H_i(+1)", "centre": "neutral", "energy_released_eV": {"HSE06": 0.67, "DD-r²SCAN": 1.41, "HISS": 1.21, "r²SCAN": 0.04}, "barrier_rests_on_an_extended_curve_in": "HSE06, DD-r²SCAN and r²SCAN", "barrier_on_the_curves_eV": {"HSE06": 0.03, "DD-r²SCAN": 0.02, "HISS": 0.0}, "Marcus's_barrier_eV": {"HSE06": 0.05, "DD-r²SCAN": 0.0, "HISS": 0.01, "r²SCAN": 0.18}, "emitted_light_eV": {"DD-r²SCAN": 0.23}, "absorbed_light_that_frees_the_carrier_eV": {"HSE06": 2.0, "DD-r²SCAN": 2.85, "HISS": 2.72, "r²SCAN": 0.91}, "direct_multiphonon_cross_section_at_300_K_cm²": {"HSE06": 2.4e-15, "DD-r²SCAN": 6.6e-15, "HISS": 9.1e-15, "r²SCAN": 6.7e-18}, "its_range_among_the_hybrids_in_decades": 0.6, "in_HSE06": {"coupling_eV_per_u½Å": 0.017, "coupling_taken_at": "Zn_Ga–H_i(+1)", "Sommerfeld_factor_at_300_K": 1.0, "coefficient_at_300_K_cm³_per_s": 1.5e-08, "cross_section_cm²": {"150 K": 3.1e-15, "450 K": 2.1e-15}, "its_activation_energy_near_300_K_eV": -0.01}}, "agreement_between_methods": {"the_level_lies": {"in the gap's lower half": "HSE06, DD-r²SCAN, HISS and r²SCAN"}, "the_lower_barrier_on_the_curves_is": {"the hole's": "HSE06, DD-r²SCAN, HISS and r²SCAN"}, "the_electron's_capture_is": {"inverted": "HSE06, DD-r²SCAN, HISS and r²SCAN"}, "the_hole's_capture_is": {"not inverted": "HSE06, HISS and r²SCAN", "inverted": "DD-r²SCAN"}, "range_of_λ_among_the_hybrids_as_percent_of_its_mean": 17}, "atoms_in_HSE06": {"orbital_that_takes_the_carrier": "By Löwdin's projections at x = 0.5 and one k-point, which can make like atoms differ, it has 62% on O5 (mostly p) and 17% on O7 (mostly p), and 2% on the half of the atoms that is furthest from the defect.", "bonds_and_near_distances_that_change_most_Å_from_+1_to_0": ["O5–O7 2.43 → 2.81", "O5–Ga5 2.039 → 1.874", "O5–Ga3 1.913 → 1.806", "O5–Zn1 2.013 → 1.912", "Ga5–O8 1.949 → 2.016", "O7–Ga4 2.015 → 1.949", "O6–Ga5 2.063 → 2.108"], "columns": "atom | place at x = 0, in Å from the defect's middle | move to x = 1, in Å | moments at x = 0 and 1, in μB | Bader charges likewise", "nearest_atoms": ["Zn1 | 0.47 0.78 0.76 | -0.10 0.07 -0.01 | 0.01 0.00 | 1.35 1.34", "H1 | -0.47 -0.78 -0.76 | -0.01 0.00 0.01 | 0.00 0.00 | 0.64 0.64", "O1 | -0.69 -0.82 0.23 | -0.01 -0.01 0.00 | 0.00 0.00 | -1.32 -1.32", "O2 | -0.19 -0.76 -2.22 | 0.00 0.00 -0.01 | 0.00 0.00 | -1.34 -1.35", "O3 | 0.74 0.76 2.58 | 0.02 -0.01 0.00 | 0.01 0.00 | -1.32 -1.33", "O4 | 1.69 0.75 -0.70 | -0.02 0.00 0.01 | 0.00 0.00 | -1.33 -1.33", "O5 | -0.70 2.32 0.24 | -0.07 0.01 0.13 | 0.70 0.00 | -0.86 -1.33", "Ga1 | 0.33 -2.35 0.73 | 0.00 0.01 0.00 | 0.00 0.00 | 1.98 1.98", "Ga2 | -2.73 -0.77 0.09 | -0.01 0.01 0.00 | 0.00 0.00 | 2.04 2.04", "O6 | -2.51 0.76 -1.33 | 0.02 -0.02 -0.01 | 0.00 0.00 | -1.34 -1.35", "Ga3 | 0.32 3.87 0.69 | -0.09 -0.07 0.00 | 0.01 0.00 | 1.97 1.97", "O7 | -0.20 2.28 -2.13 | 0.05 0.00 -0.23 | 0.19 0.00 | -1.23 -1.33", "Ga4 | 1.81 2.26 -2.01 | -0.04 0.00 -0.01 | 0.00 0.00 | 2.05 2.05", "Ga5 | -2.73 2.28 0.04 | 0.11 0.01 0.04 | 0.01 0.00 | 2.05 2.05", "O8 | -4.57 2.27 -0.61 | 0.05 0.00 0.00 | 0.00 0.00 | -1.35 -1.34"]}, "curves_in_HSE06": {"columns": "x | Q in u½Å | the cell's energy in eV above its own minimum, of Zn_Ga–H_i(+1) | of Zn_Ga–H_i(0). Brackets mark a point that the curve leaves out, as one charge's electrons are changing their state there or before it, and a dash one that wasn't obtained.", "points": ["-1.65 | -4.01 | 2.632 | (7.081)", "-1.25 | -3.04 | 1.424 | 5.302", "-0.84 | -2.05 | 0.618 | 3.564", "-0.43 | -1.05 | 0.154 | 2.131", "0.00 | 0.00 | 0.000 | 1.038", "0.25 | 0.61 | 0.048 | 0.585", "0.50 | 1.22 | 0.185 | 0.261", "0.75 | 1.82 | 0.394 | 0.066", "1.00 | 2.43 | (0.641) | 0.000", "1.37 | 3.32 | (0.878) | 0.143", "1.75 | 4.25 | – | 0.608", "2.13 | 5.17 | – | 1.410", "2.51 | 6.12 | – | 2.614"]}, "host_crystal": {"primitive_cell_Å": ["0.0000 3.0398 0.0000", "-1.3888 0.0000 5.6410", "6.1283 -1.5199 0.0022"], "supercell_matrix": [[-2, -2, -1], [-4, 1, 0], [1, -1, -2]], "nearest_image_Å": 12.6, "means_over_directions_in_r²SCAN": {"optical_permittivity": 3.78, "static_permittivity": 11.0, "mean_longitudinal_optical_phonon_meV": 80}, "masses_of_one_band_and_valley_in_HSE06": {"electron": {"density_of_states": 0.27, "harmonic_mean": 0.27}, "hole": {"density_of_states": 3.7, "harmonic_mean": 3.6}}}, "run_times": ["HSE06 relaxation and search for lower electronic states in our DFT code, 3 runs (171 atoms): 23 to 27 s each on one H100.", "HSE06 in our DFT code: both charges' relaxations, the points of both curves, and the searches for lower electronic states (171 atoms): 204 s on one H100.", "HSE06 relaxation of the perfect supercell, and band edges in the primitive cell, in our DFT code (170 atoms): 19 s on one H200.", "HSE06 electron–phonon couplings with the band edges in our DFT code (171 atoms): 173 s on one H100.", "DD-r²SCAN in our DFT code: both charges' relaxations, the points of both curves, and the searches for lower electronic states (171 atoms): 261 s on one H100.", "DD-r²SCAN relaxation of the perfect supercell, and band edges in the primitive cell, in our DFT code (170 atoms): 17 s on one H200.", "HISS in our DFT code: both charges' relaxations, the points of both curves, and the searches for lower electronic states (171 atoms): 248 s on one H100.", "HISS relaxation of the perfect supercell, and band edges in the primitive cell, in our DFT code (170 atoms): 51 s on one H200.", "r²SCAN in our DFT code: both charges' relaxations, the points of both curves, and the searches for lower electronic states (171 atoms): 1,009 s on 32 vCPUs (Intel Xeon 6975P-C).", "r²SCAN relaxation of the perfect supercell, and band edges in the primitive cell, in our DFT code (170 atoms): 20 s on 32 vCPUs (AMD EPYC)."]}